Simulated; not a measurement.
{"formula": "Sm3TaO7", "space_group": "C222_1", "property": "phonon spectrum", "method": {"name": "harmonic phonons by finite displacements in r²SCAN", "program": "Our DFT code for the forces and phonopy 4.13 for the interpolation, with our own scripts for the force constants and sums", "known_error": "In our tests of r²SCAN on insulators without moments, the highest optical frequency at Γ, without any longitudinal shift, was typically 1.3% from the measured one (91 crystals) and the entropy at 298 K 1.2% (62), with nine in ten within about 6 and 4%, but one soft polar mode was 30% too low."}, "notes": ["The force constants are from frozen waves at 6 distinct wavevectors, on a superlattice that is at least 13 Å across.", "The LO–TO splitting is from Born charges and ε∞ found by perturbation theory in our DFT code with r²SCAN.", "The optical frequencies at Γ are without the shift of the longitudinal modes.", "The sums over the modes are given whether or not the crystal survives to each temperature, and leave out anharmonicity and thermal expansion.", "The sums also lack the part of the 4f electrons that are held in the core.", "An instability between the calculated wavevectors could be missed, as could a weak one to a uniform strain.", "The Debye temperature is that of a Debye spectrum with the same mean frequency, and can lie far from the usual one, which rests on the sound waves.", "The dispersion's lines are in the reciprocal axes of the conventional cell, and run from Γ up to the wave that doubles the primitive cell. A point with * is interpolated, which is least sure for the lowest branches, and can make a real mode imaginary. At ζ = 0 the longitudinal modes have their shift for that direction.", "Wavevectors q are in the reciprocal axes of the conventional cell. After ≡ comes the shortest equivalent one.", "Our tests of these vibrations against measurement had no crystal with a partly filled 4f shell in the core.", "The values leave out spin–orbit coupling.", "The remaining notes are on the crystal's structure and ground state.", "Sm is calculated as trivalent, with its 4f electrons held in the core, so their moment and levels are left out. Its PAW file is pslibrary's, regenerated with an added f projector that was set by agreement with VASP.", "Sm's empty 4f level may really lie below the conduction band, and narrow the gap.", "The gap in r²SCAN is usually too narrow, unless a real 4f level lies inside it.", "With spin–orbit coupling a gap in r²SCAN is usually too narrow, so it needn't be nearer the real one than the gap without.", "The ground state's values with spin–orbit coupling are our DFT code's without it, plus the changes that VASP finds in r²SCAN, since our DFT code can't add it with our PAW files that hold 4f electrons in the core."], "caution": "The crystal's structure or ground state is in some doubt; see the notes after the results.", "structure": {"cell": {"a": 7.666, "b": 10.71, "c": 7.57}, "sites": [["Sm", "4a", 0.0338, 0, 0], ["Sm", "8c", 0.2325, 0.2687, 0.7588], ["Ta", "4a", 0.5016, 0, 0], ["O", "4b", 0, 0.1294, 0.25], ["O", "4b", 0, 0.5619, 0.25], ["O", "4b", 0, 0.8624, 0.25], ["O", "8c", 0.1758, 0.3733, 0.0412], ["O", "8c", 0.2013, 0.3787, 0.477]], "relaxed_in": "r²SCAN", "starting_structure": "a measured one from the Crystallography Open Database"}, "values": {"has_imaginary_modes": false, "highest_frequency_cm-1": 862, "optical_frequencies_at_gamma_cm-1": [75, 79, 81, 84, 90, 93, 98, 124, 124, 126, 132, 132, 141, 149, 159, 161, 169, 182, 182, 183, 193, 203, 233, 236, 247, 258, 274, 279, 283, 288, 294, 294, 308, 311, 319, 330, 339, 345, 358, 368, 377, 388, 394, 399, 413, 419, 436, 448, 461, 472, 484, 498, 501, 528, 540, 555, 587, 630, 633, 650, 687, 771, 861], "highest_longitudinal_frequency_at_gamma_cm-1": 862, "frequencies_at_zone_boundary_cm-1": {"q = (1, 0, 0) ≡ (0, 1, 0)": [38, 77, 84, 88, 90, 91, 93, 95, 99, 99, 107, 111, 117, 121, 130, 134, 135, 148, 153, 177, 178, 179, 193, 205, 216, 222, 238, 248, 264, 276, 283, 288, 288, 304, 306, 314, 330, 335, 339, 347, 347, 357, 369, 379, 384, 384, 406, 425, 425, 436, 466, 475, 486, 503, 523, 540, 545, 553, 574, 612, 622, 645, 686, 701, 774, 858], "q = (1/2, 1/2, 0)": [43, 51, 64, 71, 72, 82, 83, 101, 107, 111, 115, 118, 119, 123, 130, 144, 156, 158, 162, 162, 178, 183, 190, 196, 209, 222, 249, 258, 266, 270, 274, 282, 286, 305, 308, 312, 325, 332, 341, 347, 352, 356, 370, 376, 387, 409, 413, 414, 424, 440, 441, 481, 483, 491, 513, 537, 539, 569, 572, 592, 633, 642, 678, 710, 772, 860], "q = (1/2, 1/2, 1/2)": [49, 49, 75, 75, 86, 86, 101, 101, 109, 109, 117, 117, 134, 134, 141, 141, 164, 164, 171, 171, 177, 177, 184, 184, 196, 196, 250, 250, 266, 266, 280, 280, 301, 301, 309, 309, 328, 328, 350, 350, 354, 354, 375, 375, 395, 395, 414, 414, 433, 433, 454, 454, 486, 486, 521, 521, 561, 561, 597, 597, 653, 653, 670, 670, 824, 824], "q = (0, 0, 1/2)": [62, 62, 74, 74, 84, 84, 96, 96, 118, 118, 121, 121, 123, 123, 144, 144, 158, 158, 159, 159, 166, 166, 185, 185, 212, 212, 244, 244, 266, 266, 292, 292, 305, 305, 315, 315, 327, 327, 337, 337, 358, 358, 376, 376, 401, 401, 419, 419, 431, 431, 452, 452, 484, 484, 516, 516, 554, 554, 567, 567, 663, 663, 670, 670, 827, 827], "q = (1, 0, 1/2) ≡ (0, 1, 1/2)": [70, 70, 87, 87, 93, 93, 96, 96, 104, 104, 108, 108, 126, 126, 140, 140, 145, 145, 175, 175, 182, 182, 191, 191, 205, 205, 241, 241, 257, 257, 298, 298, 302, 302, 308, 308, 323, 323, 331, 331, 357, 357, 383, 383, 396, 396, 420, 420, 428, 428, 456, 456, 492, 492, 525, 525, 561, 561, 613, 613, 644, 644, 664, 664, 825, 825]}, "dispersion_cm-1": {"(ζ, 0, 0)": {"ζ = 0": [0, 0, 0, 75, 79, 81, 83, 89, 93, 98, 124, 126, 130, 132, 132, 141, 149, 161, 169, 181, 182, 183, 187, 193, 203, 233, 236, 247, 263, 274, 279, 283, 288, 294, 294, 308, 313, 330, 331, 345, 358, 367, 377, 388, 394, 399, 410, 413, 436, 448, 461, 471, 472, 494, 501, 528, 540, 552, 555, 627, 630, 633, 687, 699, 771, 862], "ζ = 1/2*": [42, 43, 59, 61, 77, 83, 93, 99, 108, 112, 117, 121, 123, 127, 135, 139, 144, 149, 159, 174, 175, 187, 195, 198, 209, 220, 245, 259, 268, 269, 279, 280, 288, 295, 302, 315, 329, 329, 344, 348, 353, 365, 371, 374, 381, 407, 410, 415, 423, 439, 446, 478, 482, 497, 507, 535, 541, 566, 572, 617, 619, 641, 688, 695, 772, 860], "ζ = 1": [38, 77, 84, 88, 90, 91, 93, 95, 99, 99, 107, 111, 117, 121, 130, 134, 135, 148, 153, 177, 178, 179, 193, 205, 216, 222, 238, 248, 264, 276, 283, 288, 288, 304, 306, 314, 330, 335, 339, 347, 347, 357, 369, 379, 384, 384, 406, 425, 425, 436, 466, 475, 486, 503, 523, 540, 545, 553, 574, 612, 622, 645, 686, 701, 774, 858]}, "(0, ζ, 0)": {"ζ = 0": [0, 0, 0, 75, 79, 81, 83, 89, 93, 98, 124, 126, 132, 132, 132, 141, 149, 159, 161, 175, 182, 182, 183, 198, 210, 233, 236, 247, 258, 274, 280, 283, 294, 294, 308, 311, 319, 330, 336, 339, 345, 368, 377, 388, 393, 394, 413, 419, 436, 448, 456, 472, 484, 498, 501, 514, 528, 540, 584, 587, 633, 650, 687, 711, 771, 861], "ζ = 1/2*": [39, 51, 64, 79, 87, 88, 93, 95, 102, 104, 111, 116, 120, 128, 129, 133, 138, 150, 151, 159, 176, 195, 196, 210, 212, 221, 238, 252, 258, 267, 284, 293, 294, 304, 306, 316, 320, 327, 337, 347, 351, 359, 368, 372, 386, 398, 418, 420, 425, 447, 461, 470, 482, 508, 511, 524, 536, 545, 579, 599, 630, 647, 687, 705, 773, 860], "ζ = 1": [38, 77, 84, 88, 90, 91, 93, 95, 99, 99, 107, 111, 117, 121, 130, 134, 135, 148, 153, 177, 178, 179, 193, 205, 216, 222, 238, 248, 264, 276, 283, 288, 288, 304, 306, 314, 330, 335, 339, 347, 347, 357, 369, 379, 384, 384, 406, 425, 425, 436, 466, 475, 486, 503, 523, 540, 545, 553, 574, 612, 622, 645, 686, 701, 774, 858]}, "(0, 0, ζ)": {"ζ = 0": [0, 0, 0, 75, 79, 81, 83, 93, 93, 99, 124, 124, 126, 132, 133, 141, 149, 159, 163, 169, 182, 182, 183, 193, 203, 233, 240, 258, 273, 274, 279, 288, 293, 294, 308, 311, 319, 330, 339, 341, 358, 368, 377, 388, 394, 399, 413, 419, 424, 436, 461, 462, 484, 489, 498, 528, 540, 555, 561, 587, 630, 650, 685, 707, 771, 861], "ζ = 1/4*": [35, 39, 66, 77, 81, 83, 87, 96, 101, 108, 117, 122, 123, 125, 139, 146, 155, 157, 158, 171, 171, 178, 190, 194, 194, 227, 238, 253, 267, 275, 284, 287, 298, 306, 311, 313, 323, 325, 337, 348, 348, 362, 374, 387, 391, 408, 415, 420, 424, 435, 456, 458, 484, 486, 504, 526, 544, 556, 562, 579, 642, 655, 679, 693, 791, 853], "ζ = 1/2": [62, 62, 74, 74, 84, 84, 96, 96, 118, 118, 121, 121, 123, 123, 144, 144, 158, 158, 159, 159, 166, 166, 185, 185, 212, 212, 244, 244, 266, 266, 292, 292, 305, 305, 315, 315, 327, 327, 337, 337, 358, 358, 376, 376, 401, 401, 419, 419, 431, 431, 452, 452, 484, 484, 516, 516, 554, 554, 567, 567, 663, 663, 670, 670, 827, 827]}}, "density_of_states": {"bin_width_cm-1": 50, "percent_of_modes": [2, 10, 14, 11, 5, 9, 10, 8, 8, 5, 4, 4, 3, 4, 0, 1, 1, 1]}, "mean_frequency_cm-1": 318, "mean_frequency_by_element_cm-1": {"Sm": 139, "Ta": 177, "O": 415}, "debye_temperature_of_the_mean_frequency_K": 610, "widest_gap_cm-1": 60, "branch_groups": [{"branches": 64, "range_cm-1": [0, 711], "kinetic_energy_percent": {"O": 63, "Sm": 28}}, {"branches": 2, "range_cm-1": [771, 862], "kinetic_energy_percent": {"O": 99}}], "zero_point_energy_meV_per_atom": 59.2, "vibrational_free_energy_meV_per_atom": {"50 K": 59, "100 K": 57, "200 K": 45, "298 K": 26, "600 K": -71, "1000 K": -255}, "vibrational_entropy_J_per_K_mol_atoms": {"50 K": 1.9, "100 K": 6.4, "200 K": 15.3, "298 K": 22.6, "600 K": 37.9, "1000 K": 50.2}, "isochoric_heat_capacity_J_per_K_mol_atoms": {"50 K": 4.0, "100 K": 9.3, "200 K": 16.4, "298 K": 20.0, "600 K": 23.4, "1000 K": 24.4}, "isochoric_specific_heat_at_298_K_J_per_g_K": 0.295, "mean_on_site_force_constant_N_per_m": {"Sm": 216, "Ta": 479, "O": 190}, "rms_displacement_along_one_axis_at_298_K_Å": {"Sm": 0.07, "Ta": 0.059, "O": 0.088}, "rms_displacement_along_one_axis_at_0_K_Å": {"Sm": 0.032, "Ta": 0.027, "O": 0.057}, "rms_displacement_by_axis_at_298_K_Å": {"Sm": {"a": 0.075, "b": 0.069, "c": 0.065}, "Ta": {"a": 0.066, "b": 0.055, "c": 0.056}, "O": {"a": 0.1, "b": 0.085, "c": 0.078}}}, "ground_state": {"method": "r²SCAN", "program": "our DFT code", "energy_above_hull_meV_per_atom": 0, "magnetic_order_without_4f_moments": "none"}, "notes_on_the_results": {"notes": ["The zone's boundary is listed only where a wave doubles the cell. The softest mode there has 62% of its kinetic energy on Sm and 38% on O. O moves furthest.", "The remaining notes are on the crystal's structure and ground state.", "The ground state's band edges weren't searched for again with spin–orbit coupling, so its gap with that may be too wide."]}, "run_times": {"this_property": ["Our DFT code, r²SCAN single point (22 atoms, 4×4×4 k-mesh): 36 s on 4 vCPUs (AMD EPYC).", "Our DFT code, r²SCAN single point, 157 runs: from 11 s (22 atoms, 4×4×4 k-mesh) to 49 s (44 atoms, 32 k-points) on 16 vCPUs (AMD EPYC), summing to 84 min.", "Our DFT code, r²SCAN DFPT permittivity and Born charges with their ground state (22 atoms, 36 k-points, 144-point k-mesh for the field's response in a reduced basis): 19 min on 4 vCPUs (AMD EPYC 7R32).", "phonopy, phonon spectrum and thermal properties from given force constants (22 atoms): 8 s on 4 vCPUs (Intel Xeon).", "phonopy, phonon density of states from given force constants (22 atoms): 2 s on 4 vCPUs (Intel Xeon).", "phonopy, phonon dispersion from given force constants (22 atoms): 2 s on 4 vCPUs (Intel Xeon).", "Together these used 24 vCPU-hours."]}}